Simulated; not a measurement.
{"material": "amorphous Si₇₄N₂₆ at 2.509 g/cm³", "family": "covalent amorphous films", "design": {"base": "Si", "second": "N", "second_percent": 26, "third": null, "third_percent": 0, "fourth": null, "fourth_percent": 0, "packing": 98}, "nominal_atomic_percent": {"N": 26.0, "Si": 74.0}, "method": "One cell of this glass, which learned potentials quenched from the melt and DFT then relaxed. One cell's values scatter about the glass's. Springs hindered gas molecules from forming while it was hot, and where there is Si they also hinder any O from bonding to C or H. The density is an input. So fast a quench leaves far more dangling bonds than a real film has, and the composition may really crystallise or unmix. VASP then calculated the cells in r²SCAN+rVV10 at one k-point, without spin. A cell counts as relaxed if no force is over 0.15 eV/Å. A learned potential proposes how the ions follow a strain or a field, and directions in which it slides are pinned. That can leave one cell's modulus a fifth too high. The moduli are Voigt's averages, an upper bound. Neighbours are counted within 0.4 Å of the sum of their covalent radii but not across four-membered rings, and their means are over the atoms other than hydrogen. The mean bond length averages each kind of bond's median, and leaves out bonds to hydrogen. The formation energy is from the elements' crystals and molecules, whose runs had their own cutoff and k-meshes, with no correction. The electrons' responses are plain r²SCAN's. The spectrum is of independent electrons on a finer mesh, with the empty bands raised by HSE06's shift. The index is at 633 nm, from ε∞ in a finite field, with that spectrum's dispersion. A defect's absorption can pull a cell's index below √ε∞.", "check_against_measurements": {"summary": "Against measurements on deposited films, at their measured densities, this method's mean error, and its root-mean-square error in a change, were: Young's modulus 15% high and 31% (9 cases, and 4 with no value); index 31% high and 76% (10 cases, and 7 with no value); dielectric constant κ 4% low and 23% (13 cases, and 1 with no value). Over amorphous materials of all sorts, they were 1% high and 2% for 50 bond lengths, and 1% high and 13% for 53 coordination numbers. The index did no better than predicting no change. No formation energy or thermal conductivity was compared.", "properties": {"Young's modulus": {"bar": "missed, with an error in a change of 31%, against a bar of 22% and 143% for predicting no change", "least_change_taken_as_resolved": "37%"}, "dielectric constant κ": {"bar": "missed, with an error in a change of 23%, against a bar of 15% and 40% for predicting no change", "least_change_taken_as_resolved": "27%"}, "mean bond length": {"bar": "missed, with an error in a change of 2.7% among films, against a bar of 2% and 22% for predicting no change", "least_change_taken_as_resolved": "4%"}, "mean coordination number": {"bar": "missed, with an error in a change of 13% (15% among films), against a bar of 10% and 69% for predicting no change", "least_change_taken_as_resolved": "17%"}}, "failed": {"refractive index": "an error in a change of 76%, against a bar of 3.5% and 18% for predicting no change"}}, "atoms_in_the_cell": {"N": 26, "Si": 74}, "density_g_per_cm3": 2.509, "youngs_modulus_gpa": 136.218, "mean_coordination": 3.74, "mean_bond_length_angstrom": 2.115, "formation_energy_ev_per_atom": -0.244, "pressure_gpa": -0.855, "bulk_modulus_gpa": 86.549, "shear_modulus_gpa": 55.029, "hse06_gap_between_levels_at_gamma_ev": 0.461, "failures": ["It gave no response to a field. Its gap in r²SCAN is under 0.25 eV, which is too narrow for a finite field."], "structure_from_the_learned_potential": {"cubic_cell_side_angstrom": 11.736, "positions_angstrom": {"N": [[5.653, 9.077, 7.684], [0.904, 4.489, 1.574], [4.328, 7.061, 9.159], [10.204, 5.572, 1.9], [11.66, 9.461, 4.02], [7.106, 6.883, 9.007], [9.436, 5.89, 9.411], [4.846, 9.813, 4.088], [3.107, 7.944, 2.972], [0.74, 7.333, 1.403], [8.882, 8.44, 10.812], [2.581, 10.349, 4.758], [2.185, 6.861, 10.318], [2.765, 4.884, 8.169], [7.618, 9.5, 1.234], [8.102, 6.468, 0.272], [0.175, 6.311, 8.49], [9.638, 8.165, 2.21], [9.299, 10.695, 3.394], [5.734, 6.381, 6.948], [11.664, 8.479, 10.743], [9.349, 3.917, 11.457], [1.126, 0.109, 2.938], [11.49, 5.689, 11.096], [11.316, 10.104, 1.336], [3.429, 7.712, 5.675]], "Si": [[6.998, 2.206, 0.81], [1.187, 0.045, 7.777], [4.831, 10.484, 8.35], [10.457, 9.015, 7.874], [0.593, 8.884, 0.561], [4.665, 6.42, 5.596], [8.584, 8.141, 0.782], [3.766, 4.219, 11.257], [4.206, 1.205, 2.766], [0.137, 7.76, 4.55], [11.697, 0.909, 9.567], [0.987, 10.84, 4.344], [3.086, 1.533, 8.507], [1.101, 9.429, 7.77], [10.206, 9.355, 10.183], [6.21, 0.275, 1.83], [6.141, 3.548, 8.539], [3.444, 8.878, 4.374], [9.898, 6.729, 3.173], [11.684, 5.794, 1.033], [8.879, 10.516, 6.941], [9.3, 3.114, 6.14], [1.849, 1.708, 3.163], [9.176, 2.157, 0.098], [11.677, 3.166, 8.93], [10.458, 9.595, 2.765], [8.026, 5.708, 4.139], [4.099, 11.31, 4.575], [6.719, 9.848, 6.521], [7.291, 1.912, 7.288], [10.329, 1.789, 2.083], [9.407, 11.686, 4.878], [1.814, 7.631, 6.365], [3.433, 8.086, 10.193], [9.725, 0.143, 10.391], [6.327, 11.22, 9.94], [3.971, 4.858, 1.807], [8.291, 6.887, 10.254], [2.682, 10.044, 0.184], [10.235, 6.583, 7.98], [1.605, 7.12, 2.923], [8.798, 5.019, 1.008], [0.505, 6.906, 10.132], [1.994, 2.959, 10.079], [0.051, 0.026, 1.573], [6.287, 10.19, 0.316], [0.591, 2.819, 1.536], [4.568, 8.633, 0.365], [5.669, 3.011, 10.777], [3.35, 0.517, 0.509], [5.531, 0.204, 6.53], [11.63, 0.57, 5.843], [7.692, 10.401, 2.761], [1.711, 3.445, 4.829], [11.67, 2.94, 6.486], [7.061, 5.562, 7.772], [8.876, 5.403, 6.338], [8.17, 0.229, 8.674], [4.616, 1.014, 10.306], [3.31, 5.743, 9.575], [4.487, 7.152, 2.154], [1.326, 5.557, 7.364], [1.208, 1.267, 11.597], [10.355, 4.68, 10.262], [6.456, 9.226, 4.325], [6.122, 7.002, 3.853], [5.668, 7.488, 8.257], [7.515, 3.653, 2.775], [2.701, 10.087, 9.428], [3.952, 4.119, 5.307], [3.91, 3.582, 7.598], [8.987, 2.157, 4.011], [1.918, 4.844, 2.943], [5.136, 3.408, 3.276]]}}, "structure_relaxed_by_dft": {"cubic_cell_side_angstrom": 11.736, "positions_angstrom": {"N": [[5.664, 9.054, 7.657], [0.897, 4.421, 1.534], [4.321, 7.063, 9.161], [10.211, 5.568, 1.918], [11.643, 9.415, 3.997], [7.088, 6.866, 9.032], [9.423, 5.906, 9.434], [4.844, 9.774, 4.055], [3.095, 7.838, 3.006], [0.752, 7.299, 1.44], [8.889, 8.44, 10.838], [2.573, 10.288, 4.737], [2.192, 6.884, 10.337], [2.743, 4.906, 8.203], [7.624, 9.501, 1.231], [8.101, 6.457, 0.296], [0.148, 6.401, 8.543], [9.606, 8.144, 2.249], [9.29, 10.711, 3.388], [5.728, 6.351, 6.962], [11.67, 8.51, 10.775], [9.35, 3.91, 11.475], [1.209, 11.721, 2.815], [11.476, 5.722, 11.115], [11.282, 10.071, 1.337], [3.437, 7.711, 5.71]], "Si": [[6.965, 2.196, 0.802], [1.12, 0.24, 7.563], [4.822, 10.435, 8.347], [10.45, 9.086, 7.906], [0.606, 8.862, 0.605], [4.655, 6.405, 5.613], [8.572, 8.125, 0.806], [3.732, 4.189, 11.297], [4.254, 1.181, 2.823], [0.107, 7.743, 4.588], [11.664, 0.949, 9.447], [0.993, 10.772, 4.274], [3.057, 1.547, 8.494], [1.101, 9.581, 7.736], [10.206, 9.376, 10.22], [6.181, 0.254, 1.791], [6.086, 3.521, 8.522], [3.458, 8.826, 4.364], [9.896, 6.701, 3.199], [11.69, 5.77, 1.045], [8.891, 10.571, 6.919], [9.529, 3.205, 6.115], [1.87, 1.612, 3.024], [9.152, 2.144, 0.096], [11.678, 3.23, 8.964], [10.425, 9.575, 2.772], [8.041, 5.69, 4.214], [4.101, 11.262, 4.58], [6.736, 9.843, 6.498], [7.241, 1.887, 7.257], [10.33, 1.765, 2.061], [9.489, 0.014, 4.837], [1.814, 7.689, 6.386], [3.447, 8.099, 10.199], [9.725, 0.186, 10.368], [6.315, 11.194, 9.929], [3.946, 4.766, 1.876], [8.274, 6.885, 10.283], [2.712, 9.987, 0.239], [10.215, 6.659, 8.031], [1.572, 7.04, 2.982], [8.787, 4.999, 1.051], [0.505, 6.942, 10.17], [1.969, 2.971, 10.112], [0.03, 11.725, 1.534], [6.271, 10.166, 0.308], [0.575, 2.751, 1.409], [4.589, 8.577, 0.392], [5.641, 2.998, 10.759], [3.343, 0.471, 0.483], [5.476, 0.17, 6.545], [0.021, 0.765, 5.486], [7.673, 10.41, 2.756], [1.673, 3.199, 4.83], [0.144, 3.746, 6.602], [7.043, 5.535, 7.814], [8.889, 5.438, 6.4], [8.153, 0.252, 8.676], [4.616, 0.998, 10.28], [3.314, 5.745, 9.608], [4.478, 7.076, 2.165], [1.311, 5.675, 7.425], [1.191, 1.125, 11.506], [10.349, 4.703, 10.284], [6.455, 9.201, 4.323], [6.133, 6.973, 3.861], [5.665, 7.479, 8.256], [7.54, 3.691, 2.798], [2.694, 10.107, 9.442], [3.922, 4.088, 5.294], [3.855, 3.588, 7.592], [9.056, 2.233, 4.003], [1.863, 4.732, 2.971], [5.179, 3.364, 3.341]]}}, "run_times": ["melt and quenches on learned NEPs in LAMMPS, and an anneal on PET-MAD-S 1.6, 6 runs (100 atoms): 3,533 to 5,190 s each on 4 vCPUs (AMD EPYC).", "r²SCAN+rVV10 relaxation in VASP, 6 runs (100 atoms): 437 to 888 s each on 16 vCPUs (AMD EPYC, Intel Xeon).", "r²SCAN response to a field in VASP, with no result: 94 s on 16 vCPUs (AMD EPYC).", "r²SCAN+rVV10 elastic constants in VASP, 6 runs (100 atoms): 1,092 to 1,422 s each on 16 vCPUs (AMD EPYC).", "HSE06 levels in VASP, 4 runs (100 atoms): 127 to 144 s each on 16 vCPUs (AMD EPYC).", "r²SCAN optical spectrum in VASP, 4 runs (100 atoms): 496 to 774 s each on 16 vCPUs (AMD EPYC).", "r²SCAN response to a field in VASP, 3 runs (100 atoms): 982 to 2,666 s each on 16 vCPUs (AMD EPYC, Intel Xeon).", "r²SCAN+rVV10 force constants in VASP, 3 runs (100 atoms): 529 to 2,152 s each on 16 vCPUs (AMD EPYC, Intel Xeon)."]}